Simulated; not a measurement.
{"step": "CH3CH2OH* → CH2CH2OH* + H*", "covered_by": "Cl*, 6 in the cell, or 5.9 a nm²", "face": "Ru(0001)", "about": "Part of a network of reactions for the thermal atomic layer deposition of Ru on itself. The slab was cut from the crystal at rev-vdW-DF2's lattice (a = 2.711, c = 4.276 Å), and is 6.4 Å thick, with its lowest 50% of atoms held. In rev-vdW-DF2's tests of this slab with Cl, CO and an adatom, a finer k-mesh than the energies' moved an energy of adsorption by up to 0.01 eV (0.5%), a wider cell (where the site was the same) by 0.01 eV (0.6%), and more held layers by 0.07 eV (3.3%), where the percentages are of those energies' mean size.", "method": "Plane-wave PAW DFT in our DFT code. rev-vdW-DF2 made the structures and vibrations, from starts that learned potentials proposed, and r²SCAN+rVV10, optB88-vdW and RPBE are single points on those structures. optB88-vdW is close kin to rev-vdW-DF2, so their agreement shows little. RPBE has no dispersion, so it binds large fragments too weakly, to the slab and to each other. A star marks what is adsorbed. Energies are electronic, with no zero-point energy unless they say so. PET-MAD ran with D3 dispersion. The slab is Ru64, with its lowest 32 atoms held, in a cell of 1.02 nm² by 25 Å, with a dipole correction. Its k-mesh is 2×2 shifted for structures and 3×3 shifted for energies, which are extrapolated from a Gaussian smearing of 0.2 eV. Each energy had a search for lower electronic states. rev-vdW-DF2's also tested for a magnet, and the other methods have spin only where it found one. In a bond or a structure the slab's atoms are marked (s) and the layer's (l), and z is from the slab's highest atom under the layer alone. Atoms count as bonded within 1.22 times the sum of their covalent radii plus 0.1 Å, and hollows of different stacking aren't told apart. Wavenumbers are with the slab held still, so by the reduced mass the stretch of a bond to one of its atoms is too low, by up to about half where that atom is much the lighter. The layer is held still too, so the stretch of a heavy atom's bond to one of its light atoms can be several times too low. The layer's copies are spectators, and whatever the equation names is added to them. Every structure has that same count, which stay whole on the slab but are arranged anew, and its energy is taken against the layer alone, as its own search arranged it, which needn't be the lowest way. What is added can squeeze the spectators into the rest of a small cell, which can cost more than on a wide face at this coverage. Only a metal atom that is added, bare or in a complex, may bond to spectators, and not if one of its ligands is their like. Any other bond to one counts as another species, and so as another step. Whether such a layer would form, or last at a process's temperature, isn't tested here. Each reactant and product is at its lowest found, in a cell of its own with the whole layer.", "the_layer_alone_in_rev-vdW-DF2": {"copies_by_their_bonds": {"Cl to 3 Ru": 4, "Cl to 2 Ru": 2}}, "search": "The learned potential PET-MAD began 18 scans and 40 guesses with the bonds half made, tried tops in 64 further arrangements of the spectators, and refined the lowest. DFT tried 3 of its lowest paths, and a lower one may exist. Moves between sites, of the spectators too, are taken to be faster than the step.", "known_errors": ["Against 15 barriers of small molecules on Ru, Rh, Ir and NiAl, derived from measurements (three are those of functionals that match molecular beams, one of them RPBE), the mean absolute error was 0.41 eV (46% of the mean size) in rev-vdW-DF2, 0.50 (55%) in r²SCAN+rVV10, 0.35 (39%) in optB88-vdW and 0.16 (18%) in RPBE. On average rev-vdW-DF2 put the 7 from the gas 0.56 eV (77%) too low, the 5 splittings on the surface 0.29 eV (31%) too low and the 3 recombinations 0.28 eV (22%) too high. In rev-vdW-DF2, 29 differences between them of over 0.2 eV (0.87 on average) were 58% off, and 86% had the right sign. So rev-vdW-DF2 missed our pass mark (0.2 eV and 25%, with differences under 50% off and 85% right in sign). RPBE met it. Trends between faces are barely tested. No measured case had a halogen, a precursor or a large ligand, or was on Mo or a silicide.", "That check is of clean faces. Among spectators only two values were checked, water's binding among O on Ru and CO's barrier to burning among O on Rh (with 0.44 of a layer, against the measured 0.5), and the mean absolute error was 0.18 eV (20% of the mean size) in rev-vdW-DF2, 0.33 (37%) in r²SCAN+rVV10, 0.18 (21%) in optB88-vdW and 0.27 (30%) in RPBE. These are too few for a pass.", "A lower arrangement may exist. A fragment that is no step's reactant has seldom had such a start.", "Of 161 random states and tops on covered faces, a search twice as long from another seed found one lower by over 0.1 eV for 29 (18%), by 1.12 eV at most, and only a higher one for 25. It found one for 1 of the 2 that had none.", "In 14 random cases with no spin in the narrower cells, VASP's r²SCAN+rVV10 gave the saddles' heights over their two ends within 0.008 eV of this program's on average (1.0% of their mean size), and 0.04 eV at worst."], "outcome": "The top is a saddle that was converged on DFT's forces, with a negative curvature along its mode. DFT relaxations from its two sides gave the structures before and after it. Those could stop at 0.05 eV/Å, so either may be a shelf and no true minimum.", "top_above_the_reactants_eV": {"covered": {"rev-vdW-DF2": 0.81, "r²SCAN+rVV10": 0.82, "optB88-vdW": 0.92, "RPBE": 1.29, "range": "0.48 eV, 50% of their mean size (0.11 eV without RPBE)"}, "clean": {"rev-vdW-DF2": 0.59, "r²SCAN+rVV10": 0.56, "optB88-vdW": 0.7, "RPBE": 0.87}}, "top_above_the_free_molecule_eV": {"covered": {"rev-vdW-DF2": -0.17, "r²SCAN+rVV10": -0.34, "optB88-vdW": -0.2, "RPBE": 1.11, "range": "1.45 eV, 319% of their mean size (0.17 eV without RPBE)", "signs": "differ, but only by RPBE's"}, "clean": {"rev-vdW-DF2": -0.24, "r²SCAN+rVV10": -0.45, "optB88-vdW": -0.17, "RPBE": 0.84}}, "top_above_the_products_eV": {"covered": {"rev-vdW-DF2": 0.59, "r²SCAN+rVV10": 0.64, "optB88-vdW": 0.61, "RPBE": 0.54, "range": "0.10 eV, 17% of their mean size (0.05 eV without RPBE)"}, "clean": {"rev-vdW-DF2": 0.85, "r²SCAN+rVV10": 0.95, "optB88-vdW": 0.81, "RPBE": 0.74}}, "reaction_energy_eV": {"covered": {"rev-vdW-DF2": 0.22, "r²SCAN+rVV10": 0.18, "optB88-vdW": 0.31, "RPBE": 0.75, "range": "0.57 eV, 156% of their mean size (0.13 eV without RPBE)", "signs": "agree"}, "clean": {"rev-vdW-DF2": -0.26, "r²SCAN+rVV10": -0.38, "optB88-vdW": -0.11, "RPBE": 0.13}}, "rise_of_the_top_from_the_clean_face_eV": {"rev-vdW-DF2": 0.08, "r²SCAN+rVV10": 0.12, "optB88-vdW": -0.03, "RPBE": 0.26, "range": "0.29 eV, 237% of their mean size (0.15 eV without RPBE)", "signs": "too near zero to tell"}, "rates": {"about": "By transition-state theory, at kT/h over the highest in free energy of the top and the two sides, with no tunnelling, diffusion or count of equivalent paths. Where two fragments meet, a constant is per site, and is to be multiplied by both coverages. The adsorbate's atoms vibrate harmonically on a rigid slab, with imaginary modes and those under 50 cm⁻¹ raised to that, which understates the entropy of what is loosely bound. They leave out the layer's own vibrations and the entropy of its arrangements.", "°C": [200, 300, 400], "forward": {"rev-vdW-DF2_zero_point_change_to_the_top_eV": -0.16, "rev-vdW-DF2_prefactor_over_the_top_at_300_°C_per_s": "2.2e+11", "log10_rate_constant_per_s": {"rev-vdW-DF2": [4.4, 5.6, 6.5], "r²SCAN+rVV10": [4.4, 5.6, 6.4], "optB88-vdW": [3.3, 4.7, 5.7], "RPBE": [-0.7, 1.4, 2.9], "range": [5.1, 4.2, 3.6], "range_without_RPBE": [1.1, 0.9, 0.8]}}, "backward": {"rev-vdW-DF2_zero_point_change_to_the_top_eV": -0.03, "rev-vdW-DF2_prefactor_over_the_top_at_300_°C_per_s": "1.6e+13", "log10_rate_constant_per_s": {"rev-vdW-DF2": [7.1, 8.2, 9.0], "r²SCAN+rVV10": [6.6, 7.8, 8.6], "optB88-vdW": [7.0, 8.1, 8.9], "RPBE": [7.7, 8.7, 9.4], "range": [1.1, 0.9, 0.8], "range_without_RPBE": [0.5, 0.4, 0.4]}}, "from_the_gas": {"about": "Of an ideal gas that is trapped at every collision, and then either leaves or takes this step, on 15 sites a nm². It assumes a free way to where the path begins, which may be a ready hole in the layer, so the real chance may be orders of magnitude lower.", "collisions_per_site_and_s_at_10_Pa": [12000.0, 11000.0, 10000.0], "log10_chance_per_collision_if_the_way_in_is_free": {"rev-vdW-DF2": [-2.5, -2.9, -3.2], "r²SCAN+rVV10": [-0.8, -1.4, -1.9], "optB88-vdW": [-2.2, -2.6, -2.9], "RPBE": [-16.1, -14.1, -12.7], "range": [15.3, 12.7, 10.8], "range_without_RPBE": [1.7, 1.5, 1.3]}}}, "in_rev-vdW-DF2": {"apart": {"CH3CH2OH*": "O to 1 Ru", "CH2CH2OH*": "C to 1 Ru; O to 1 Ru", "H*": "H to 3 Ru"}, "along_the_path": {"before": {"eV_against_the_top_on_the_structures_mesh": -0.55, "parting_C1–H4_Å": 1.13, "bonded": "O to 1 Ru"}, "top": {"eV_against_the_top_on_the_structures_mesh": 0.0, "parting_C1–H4_Å": 1.58, "bonded": "C to 1 Ru; H to 1 Ru; O to 1 Ru"}, "after": {"eV_against_the_top_on_the_structures_mesh": -0.4, "parting_C1–H4_Å": 2.37, "bonded": "C to 1 Ru; H to 3 Ru; O to 1 Ru"}}, "at_the_top": {"bonds_to_the_slab_Å": {"C1–Ru(s)": [2.29], "H4–Ru(s)": [1.7], "O8–Ru(s)": [2.18]}, "own_bonds_Å": {"C1–H2": 1.1, "C1–H3": 1.1, "C1–C5": 1.5, "C5–H6": 1.1, "C5–H7": 1.1, "C5–O8": 1.46, "O8–H9": 1.0}, "bader_charge_e": -0.08, "bader_charges_e": {"C1": -0.17, "H2": 0.04, "H3": 0.06, "H4": -0.04, "C5": 0.44, "H6": 0.03, "H7": 0.03, "O8": -1.06, "H9": 0.58}, "work_function_eV": {"the_layer_alone": 5.26, "with_it": 4.9}, "wavenumbers_cm-1": "956i 129 145 173 220 271 358 380 493 711 772 871 908 1030 1108 1127 1229 1301 1389 1398 1444 1721 2915 2961 2977 3011 3065", "to_the_nearest_spectators_Å": ["H9–Cl(l) 1.99", "H3–Cl(l) 2.61", "H7–Cl(l) 2.68"], "structure_Å": "C1 0.00 0.00 2.33; H2 0.04 -0.95 2.88; H3 1.01 0.44 2.37; H4 -0.88 -0.78 1.27; C5 -1.03 0.90 2.96; H6 -0.70 1.20 3.97; H7 -2.01 0.40 3.04; O8 -1.21 2.13 2.20; H9 -2.12 2.48 2.44; Ru(s) 0.10 -0.11 0.05; Ru(s) -1.26 2.20 0.02; Cl(l) -4.11 2.59 2.36; Cl(l) 3.54 0.98 2.05; Cl(l) -4.00 -1.00 1.93"}}, "doubts": ["The barrier to getting through the layer from the gas has no estimate here, and may be what limits this step."], "run_times": ["a search for a fragment's layers with the learned potential PET-MAD (77 atoms): 969 s on 16 vCPUs (AMD EPYC).", "anneals by molecular dynamics, and relaxations with a learned potential, and not DFT (70 atoms): 92 s on one shared H100.", "relaxations with a learned potential, and not DFT (70 atoms): 1 s on one shared H100.", "rev-vdW-DF2 relaxation of a slab in our DFT code, 4 runs (70 atoms): 33 to 39 s each on 16 vCPUs (AMD EPYC).", "rev-vdW-DF2 single point on a slab in our DFT code, with a search for lower electronic states, 4 runs (70 to 79 atoms): 27 to 768 s each on 16 vCPUs (AMD EPYC, Intel Xeon).", "a search for a fragment's poses with the learned potential PET-MAD (73 atoms): 153 s on 16 vCPUs (AMD EPYC).", "a search for a step's saddles with the learned potential PET-MAD, 2 runs (73 to 79 atoms): 321 to 1,961 s each on 16 vCPUs (AMD EPYC, Intel Xeon).", "a search for a fragment's poses among spectators with the learned potential PET-MAD (79 atoms): 726 s on 16 vCPUs (Intel Xeon).", "rev-vdW-DF2 search for a saddle and its ends in our DFT code, with the learned potential PET-MAD choosing the steps (79 atoms): 688 s on 16 vCPUs (AMD EPYC).", "r²SCAN+rVV10 single point on a slab in our DFT code, with a search for lower electronic states, 2 runs (70 to 79 atoms): 141 to 528 s each on 16 vCPUs (AMD EPYC, Intel Xeon).", "optB88-vdW single point on a slab in our DFT code, with a search for lower electronic states, 2 runs (70 to 79 atoms): 41 to 77 s each on 16 vCPUs (AMD EPYC).", "RPBE single point on a slab in our DFT code, with a search for lower electronic states, 2 runs (70 to 79 atoms): 38 to 62 s each on 16 vCPUs (AMD EPYC, Intel Xeon).", "rev-vdW-DF2 force constants of an adsorbate by finite differences in our DFT code, 2 runs (79 atoms): 858 to 1,526 s each on 16 vCPUs (Intel Xeon)."]}